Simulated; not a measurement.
{"formula": "C20H16N14Ni", "space_group": "P-1", "property": "orbital make-up of the electronic states", "method": {"name": "r²SCAN+rVV10, with Löwdin's projections of the states", "program": "our DFT code", "known_error": "In our tests on 61 crystals, our DFT code and VASP agreed within 0.05 eV on a centre and 1 point on a share nine times in ten, but another choice of orbitals often changes a share by 10 to 60% of itself, and typically moves a centre by 0.1 eV, or by 0.3 for an early metal's d and 0.7 for a metal's p."}, "notes": ["Our DFT code projects the states on free atoms' orbitals, made orthogonal by Löwdin's method, and our own script averages over energy, so counts and shares are approximate.", "A shell's centre is the mean energy of the middle 80% of its filled states, over all its element's atoms, and its marks are the means around their 10% and 90% points. Its count includes its share of the bonds, so a formally empty shell has one too.", "What a shell has below the lowest energy that is counted, as in the 2s bands of N, O and F, is left out, so its count can be short.", "Energies are from the valence-band top, and states are counted down to −12 eV. A shell may have gaps between its marks, so its centre is a mean and needn't be a level. Weight in a distant band can pull a mark far out, and the centre too.", "The shares of the highest filled and the lowest empty state are means over any states that are degenerate with them. Those within 0.3 eV can differ, since a flatter band nearby can outweigh that state.", "The rest of the states lies in shells that aren't named, such as most elements' outer s, or in no orbital, as between the atoms. Most metals' empty p shells aren't projected on, so their neighbours' counts and shares take in part of that weight.", "The remaining notes are on the crystal's structure and ground state.", "Without a U, the gap in r²SCAN+rVV10 of a compound with moments on an open d shell can be several times too narrow.", "r²SCAN+rVV10 can choose the wrong magnetic order, or give one to a crystal that really has none."], "caution": "The crystal's structure or ground state is in some doubt; see the notes after the results.", "structure": {"cell": {"a": 7.957, "b": 8.174, "c": 8.885, "alpha": 81.51, "beta": 66.03, "gamma": 85.27}, "sites": [["Ni", "1a", 0, 0, 0], ["C", "2i", 0.0878, 0.8368, 0.3094], ["C", "2i", 0.1514, 0.4285, 0.1317], ["C", "2i", 0.1872, 0.6339, 0.4641], ["C", "2i", 0.2293, 0.3022, 0.8523], ["C", "2i", 0.2819, 0.5088, 0.9869], ["C", "2i", 0.3029, 0.8665, 0.7034], ["C", "2i", 0.3226, 0.4427, 0.8415], ["C", "2i", 0.3819, 0.1684, 0.343], ["C", "2i", 0.4308, 0.0973, 0.197], ["C", "2i", 0.4796, 0.8133, 0.606], ["N", "2i", 0.0446, 0.9012, 0.2036], ["N", "2i", 0.0704, 0.291, 0.1361], ["N", "2i", 0.1103, 0.2285, 0.9957], ["N", "2i", 0.1317, 0.7841, 0.4328], ["N", "2i", 0.2396, 0.5039, 0.5053], ["N", "2i", 0.2654, 0.9283, 0.8444], ["N", "2i", 0.3977, 0.9476, 0.8949], ["H", "2i", 0.1089, 0.4736, 0.251], ["H", "2i", 0.1865, 0.8578, 0.6718], ["H", "2i", 0.2471, 0.2464, 0.7436], ["H", "2i", 0.2412, 0.2078, 0.4115], ["H", "2i", 0.346, 0.6191, 0.9906], ["H", "2i", 0.3316, 0.0745, 0.1481], ["H", "2i", 0.4215, 0.4954, 0.7222], ["H", "2i", 0.4964, 0.2429, 0.5042]], "relaxed_in": "r²SCAN+rVV10", "starting_structure": "a measured one from the Crystallography Open Database"}, "values": {"filled_shells": {"Ni 3d": {"electrons_per_atom": 8.3, "centre_eV": -1.79, "lower_mark_eV": -4.8, "upper_mark_eV": -0.5}, "C 2p": {"electrons_per_atom": 2.4, "centre_eV": -5.41, "lower_mark_eV": -8.7, "upper_mark_eV": -2.5}, "N 2p": {"electrons_per_atom": 3.3, "centre_eV": -4.13, "lower_mark_eV": -8.3, "upper_mark_eV": -1.1}, "H 1s": {"electrons_per_atom": 0.6, "centre_eV": -6.48, "lower_mark_eV": -8.8, "upper_mark_eV": -3.7}}, "shares_within_0.3_eV_of_the_valence_band_top_percent": {"N 2p": 42, "Ni 3d": 31, "C 2p": 8, "H 1s": 2, "the rest": 17}, "shares_within_0.3_eV_of_the_conduction_band_bottom_percent": {"C 2p": 50, "N 2p": 44, "Ni 3d": 1, "the rest": 4}, "shares_of_the_highest_filled_state_percent": {"N 2p": 42, "Ni 3d": 31, "C 2p": 8, "H 1s": 2, "the rest": 18}, "shares_of_the_lowest_empty_state_percent": {"C 2p": 50, "N 2p": 43, "Ni 3d": 1, "the rest": 5}, "other_spins_edge_below_the_valence_band_top_eV": 0.4, "other_spins_edge_above_the_conduction_band_bottom_eV": 0.04, "top_and_bottom_have_opposite_spins": false}, "ground_state": {"method": "r²SCAN+rVV10", "program": "our DFT code", "energy_above_hull_meV_per_atom": 324, "magnetic_order": "ferromagnetic", "kind_of_order_is_decided_in_this_method": false}, "notes_on_the_results": {"notes": ["The remaining notes are on the crystal's structure and ground state.", "Its volume ends 6% smaller than in the measured structure from which it began. The calculation leaves out thermal and zero-point expansion.", "The magnetic order is undecided, since the lowest states are too close to rank with confidence. The spins lie 8.0 Å or more apart and hardly couple, so they would be paramagnetic at all but the lowest temperatures."]}, "run_times": {"this_property": ["Our DFT code, r²SCAN+rVV10 single point with density of states (51 atoms, 36 k-points, 392-point k-mesh for the density of states, spin-polarised): 6.1 min on 16 vCPUs (AMD EPYC)."]}}